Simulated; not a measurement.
{"formula": "TlInP2Se6", "space_group": "P-1", "property": "an insulator's gap by self-consistent GW, the same whatever the starting functional", "method": {"name": "QSGW, starting from the crystal as relaxed in r²SCAN+rVV10", "program": "Our DFT code; VASP 6.6.1", "in_general": "Quasiparticle self-consistent GW iterates the levels and orbitals until they reproduce themselves, so it doesn't depend on the starting functional. Its screening lacks the attraction between electrons and holes and is too weak, so its gaps were 0.55 eV wider than measured ones on average over 154 crystals (Großmann and colleagues, 2025). Spin–orbit coupling and phonons, which both narrow gaps, are left out. Our DFT code calculates the first step and VASP the further cycles. Our own scripts extrapolate the first step in plane waves and k-points, add the cycles' change, corrected for their coarse mesh, and interpolate onto denser bands."}, "values": {"band_gap_by_QSGW_in_eV": null, "least_direct_gap_by_QSGW_in_eV": null}, "structure": {"cell": {"a": 6.47, "b": 7.585, "c": 12.169, "alpha": 100.61, "beta": 93.65, "gamma": 113.3}, "sites": [["Tl", "2i", 0.185, 0.3244, 0.0385], ["In", "2i", 0.293, 0.0689, 0.5919], ["P", "2i", 0.0689, 0.6562, 0.2958], ["P", "2i", 0.1996, 0.9485, 0.2458], ["Se", "2i", 0.0545, 0.2848, 0.5383], ["Se", "2i", 0.0944, 0.9788, 0.7758], ["Se", "2i", 0.2003, 0.5556, 0.8321], ["Se", "2i", 0.3292, 0.9146, 0.0897], ["Se", "2i", 0.3585, 0.5775, 0.3152], ["Se", "2i", 0.4685, 0.1587, 0.3898]], "relaxed_in": "r²SCAN+rVV10", "starting_structure": "a measured one from the Crystallography Open Database"}, "notes_on_the_results": {"notes": ["QSGW: no result. The GW run didn't finish.", "Its first step, G₀W₀ from HSE06 by our DFT code, gives a gap of 2.65 eV without spin–orbit coupling, with a numerical error of about ±0.07 eV. Spin–orbit coupling on In and Tl can narrow the gap by tenths of an eV or more where their p or d states form a band edge, above all a degenerate one."]}, "run_times": {"this_calculation": ["Our DFT code, G₀W₀@HSE06 quasiparticle energies with their ground state (20 atoms, 6 k-points, 1,342 bands, 100 eV screening cutoff): 2.2 min on 16 vCPUs (Intel Xeon).", "Our DFT code, G₀W₀@HSE06 quasiparticle energies with their ground state (20 atoms, 12 k-points, 1,342 bands, 100 eV screening cutoff): 62 s on 60 vCPUs (AMD EPYC).", "Our DFT code, G₀W₀@r²SCAN quasiparticle energies with their ground state, 2 runs (20 atoms, 2 k-points): 36 s (1,342 bands, 100 eV screening cutoff) and 52 s (1,450 bands, 105 eV screening cutoff) on 4 vCPUs (AMD EPYC).", "Our DFT code, G₀W₀@r²SCAN quasiparticle energies with their ground state (20 atoms, 2 k-points, 2,713 bands, 165 eV screening cutoff): 54 s on 16 vCPUs (AMD EPYC).", "Our DFT code, G₀W₀@r²SCAN quasiparticle energies with their ground state (20 atoms, 2 k-points, 5,221 bands, 260 eV screening cutoff): 2.2 min on 60 vCPUs (AMD EPYC).", "Our DFT code, r²SCAN+rVV10 single point with band energies (20 atoms, 18 k-points, bands at 7 k-points): 19 s on 16 vCPUs (Intel Xeon)."]}}